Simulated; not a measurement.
{"formula": "NaSi3BO8", "space_group": "P-1", "property": "the elastic constants, and the bulk, shear and Young's moduli", "method": {"name": "small strains, starting from the crystal as relaxed in AM05", "program": "VASP 6.6.1", "run_in": "AM05", "as_run": ["VASP strained the relaxed crystal, in AM05."], "by_quantity": ["bulk modulus: AM05, Hill's mean"], "in_general": "The cell is strained slightly along each independent direction, its atoms are relaxed, and the elastic constants are read from the stresses, in the ground state's own method and magnetic order. The moduli are Hill's means for a dense polycrystal at 0 K. They say how a perfect crystal gives at first, and nothing of when it yields or breaks. Our DFT code, VASP or ABINIT gives the forces and stresses, and our own scripts fit the constants to them. Outside our DFT code they also relax the atoms, and they correct VASP's stress for its cutoff."}, "notes": ["VASP strained the relaxed crystal, in AM05."], "values": {"bulk_modulus_in_GPa": 66, "shear_modulus_in_GPa": 45, "Young's_modulus_in_GPa": 111}, "structure": {"cell": {"a": 6.864, "b": 7.268, "c": 7.509, "alpha": 114.75, "beta": 100.94, "gamma": 106.9}, "sites": [["Na", "2i", 0.1325, 0.264, 0.2511], ["Si", "2i", 0.2095, 0.8168, 0.1981], ["Si", "2i", 0.3219, 0.8085, 0.6029], ["Si", "2i", 0.3558, 0.5552, 0.8254], ["B", "2i", 0.2228, 0.177, 0.8508], ["O", "2i", 0.0052, 0.1443, 0.8706], ["O", "2i", 0.2076, 0.7097, 0.3511], ["O", "2i", 0.2126, 0.9494, 0.7434], ["O", "2i", 0.2346, 0.6555, 0.985], ["O", "2i", 0.2737, 0.2905, 0.7354], ["O", "2i", 0.2765, 0.5806, 0.6173], ["O", "2i", 0.3815, 0.3046, 0.0693], ["O", "2i", 0.4154, 0.0608, 0.325]], "relaxed_in": "AM05", "starting_structure": "a measured one from the Crystallography Open Database"}, "notes_on_the_results": {"notes": ["Elastic constants in GPa (atoms relaxed under strains of about 1%, x along a and y in the plane of a and b): C₁₁ = 208, C₁₂ = 9.0, C₁₃ = 44.5, C₂₂ = 154, C₂₃ = 36.2, C₃₃ = 104, C₄₄ = 55.0, C₅₅ = 36.7, C₆₆ = 34.1, C₁₄ = −0.7, C₁₅ = 13.8, C₁₆ = 4.4, C₂₄ = −32.3, C₂₅ = 4.9, C₂₆ = −13.2, C₃₄ = −21.6, C₃₅ = 4.1, C₃₆ = 5.8, C₄₅ = −0.2, C₄₆ = 5.4, C₅₆ = −2.6.", "A polycrystal, by Hill's mean: bulk modulus 65.6 GPa, shear modulus 45.5 GPa, Young's modulus 111 GPa, Poisson's ratio 0.22."]}, "run_times": {"this_calculation": ["The learned potential PET-OMat, finite-difference Hessian to precondition DFT's relaxation, 13 runs (26 atoms): 11 to 21 s each on 4 vCPUs (AMD EPYC), summing to 3.6 min.", "VASP, AM05 relaxation in a fixed cell for the elastic constants, 13 runs (26 atoms, 64 k-points): from 2.6 min (2 steps) to 8.2 min (4 steps) on 32 vCPUs, summing to 78 min.", "Together these used 42 vCPU-hours."]}}